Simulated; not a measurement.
{"material": "Sc3InN", "space_group": "Pm-3m (221)", "method": "Plane-wave PAW DFT in our DFT code, on a perfect, fully ordered crystal, which may really be disordered, or stable only at another pressure or temperature. The main method, r²SCAN, relaxed it at 0 K within its space group, and searched its primitive cell for a lower electronic or magnetic state. Its Fermi surface is in r²SCAN, PBEsol, LAK (the meta-GGA of Lebeda, Aschebrock and Kümmel), HSE06 and r²SCAN with spin–orbit coupling, all from that structure and any moments, with no further search. Spin–orbit coupling is left out unless it's named. The interpolated bands were cut into sheets at a row of energies, for a thermal mean at 295 K, and Chambers's formula was summed over the electrons' semiclassical orbits on them, without magnetic breakdown. Except in any section on phonons, the scattering isn't calculated. Every state is assumed to have either the same mean free path λ or the same relaxation time, whose size then cancels from the weak-field Hall coefficient.", "definitions": "The Hall tensor R is that of E = (R B) × J, and is negative for electrons. Its mean is a third of its trace. The Hall density is 1/|eR|, from that mean, and counts the carriers only for a single round pocket. ρλ is the resistivity times an equal path, and its mean is that of the mean conductivity. The Hall mobility is the size of the mean R over the mean resistivity, so in an anisotropic metal it mixes directions. It's left out where the anisotropy is extreme, or puts it above the mobility for every choice of axes. The ballistic conductance is per area of the named plane. x lies along a, y in the plane of a and b, and z at right angles to both.", "tests": "Our tests, as shares of a Hall tensor's largest component (or of 0.5e-10 m³/C, if that is more), for assumed scattering: in the main method, finer meshes and sheets moved about 4,000 metals' tensors at 0 K by a median 0.3%, about one in 100 by over 10%, and the worst by 56%. Our own sum over the triangles stands in for the orbits where the usual sheets failed, where ρλ differs over tenfold between directions, or where the tensors at 0 and 295 K lie very far apart. In PBEsol, VASP with BoltzTraP2 repeated 131 cells of up to 8 atoms within a median 2.5% for equal paths and 5% for equal times, though a tenth were over about 20% off, and the worst 73%. The finer settings moved the mean transverse magnetoresistance at 100 T nm by a median 0.3% of itself and up to 20%, where it's over 0.001%. HSE06's k-mesh is twice as coarse as the others', and neither it nor the phonons' meshes were tested.", "lab_check": "Our Hall coefficients missed their lab check, which was fixed beforehand for equal paths. In 15 nonmagnetic compounds at room temperature, two of them silicides and none an aluminide, the main method's differed from the measured ones by a median 59%, with one sign wrong, and 5 of 14 elements' signs were wrong too. For equal times the compounds' differed by 57%, with no sign wrong. With the phonons' own scattering they differed by 39%, with no sign wrong, in the 14 that gave a value. Most of the measurements are of films or were read off figures, and three doubtful ones were left out. Other studies of three of our worst misses, which we looked for only afterwards, differ from those used by up to tenfold and lie nearer to ours, so these figures may overstate our errors up to twofold.", "series": ["Crystals in Pm-3m with 1 In, 1 N and 3 X in the primitive cell: Hall coefficients", "Crystals in Pm-3m with 1 In, 3 Sc and 1 X in the primitive cell: Hall coefficients"], "doubts": ["Some of these results are doubtful; see the notes after them."], "with_the_phonons'_scattering": {"method": "The linearised Boltzmann equation was solved at 295 K, at each functional's own 0 K lattice and without spin–orbit coupling, with harmonic phonons and their couplings from density-functional perturbation theory. It leaves out thermal expansion, anharmonicity, defects and all other scattering. The mean free path is ρλ over the resistivity, averaged over three axes.", "by_method": {"r²SCAN": {"Hall_coefficient_1e-10_m3_C": -4.83, "resistivity_uohm_cm": 21.0, "mean_free_path_nm": 9.48, "Hall_mobility_cm2_V_s": 23.0, "cell_lengths_A": [4.455, 4.455, 4.455]}}, "the_resistivity's_lab_check": "This method missed its lab check. At room temperature the main method differed from the measured phonon-limited resistivities of 10 compounds by a factor of 1.6 on average (7 too low). Studies of one compound can differ by 70%. It differed from 16 less certain values, most of which include defects' resistance, by a factor of 1.9 on average (15 too low)."}, "Hall_coefficient_at_295_K_for_assumed_scattering_1e-10_m3_C": {"r²SCAN": {"equal_mean_free_paths": -3.95, "equal_relaxation_times": -4.25}, "PBEsol": {"equal_mean_free_paths": -3.86, "equal_relaxation_times": -4.11}, "LAK": {"equal_mean_free_paths": -4.06, "equal_relaxation_times": -4.3}, "HSE06": {"equal_mean_free_paths": -3.99, "equal_relaxation_times": -4.31}, "r²SCAN with spin–orbit coupling": {"equal_mean_free_paths": -3.95, "equal_relaxation_times": -4.23}}, "its_mean_for_equal_paths": {"sign": "All 5 methods with a value have it negative, though they share that assumption.", "range_across_methods_1e-10_m3_C": 0.2, "as_percent_of_their_mean_size": 5.0}, "from_that_mean": {"r²SCAN": {"sign": "as of electrons", "Hall_density_1e22_per_cm3": 1.58, "Hall_density_per_atom": 0.279, "Hall_mobility_for_each_nm_of_path_cm2_V_s": 1.99}, "PBEsol": {"sign": "as of electrons", "Hall_density_1e22_per_cm3": 1.62, "Hall_density_per_atom": 0.286, "Hall_mobility_for_each_nm_of_path_cm2_V_s": 1.91}, "LAK": {"sign": "as of electrons", "Hall_density_1e22_per_cm3": 1.54, "Hall_density_per_atom": 0.272, "Hall_mobility_for_each_nm_of_path_cm2_V_s": 2.08}, "HSE06": {"sign": "as of electrons", "Hall_density_1e22_per_cm3": 1.56, "Hall_density_per_atom": 0.276, "Hall_mobility_for_each_nm_of_path_cm2_V_s": 2.01}, "r²SCAN with spin–orbit coupling": {"sign": "as of electrons", "Hall_density_1e22_per_cm3": 1.58, "Hall_density_per_atom": 0.279, "Hall_mobility_for_each_nm_of_path_cm2_V_s": 1.99}}, "by_band_in_r²SCAN_for_equal_paths": {"about": "The bands near the Fermi level, upwards in energy, but for those with next to no part. Two that a screw axis sticks together on a face of the zone count as one.", "bands": [{"percent_of_the_conductivity": 55.2, "part_of_the_mean_Hall_coefficient_1e-10_m3_C": -1.33}, {"percent_of_the_conductivity": 44.8, "part_of_the_mean_Hall_coefficient_1e-10_m3_C": -2.62}]}, "magnetoresistance": {"about": "The rise of the resistivity in a field, in % and to no finer than 0.001, for equal paths. It depends only on the field times the path. A mean is over fields and currents along x, y and z. These values have no lab check.", "transverse_mean": {"r²SCAN": {"100 T nm": 0.19, "1000 T nm": 9.5}, "PBEsol": {"100 T nm": 0.15, "1000 T nm": 9.1}, "LAK": {"100 T nm": 0.23, "1000 T nm": 10.0}, "HSE06": {"100 T nm": 0.14, "1000 T nm": 8.9}, "r²SCAN with spin–orbit coupling": {"100 T nm": 0.18, "1000 T nm": 9.4}}, "longitudinal_mean": {"r²SCAN": {"100 T nm": 0.026, "1000 T nm": 0.82}, "PBEsol": {"100 T nm": 0.018, "1000 T nm": 0.67}, "LAK": {"100 T nm": 0.04, "1000 T nm": 1.1}, "HSE06": {"100 T nm": 0.019, "1000 T nm": 0.76}, "r²SCAN with spin–orbit coupling": {"100 T nm": 0.022, "1000 T nm": 0.79}}}, "Fermi_surface": {"r²SCAN": {"rho_lambda_1e-16_ohm_m2": 19.9, "mean_speed_1e5_m_s": 3.56, "ballistic_conductance_1e15_S_m2": {"(001)": 0.389, "(110)": 0.371, "(111)": 0.372}}, "PBEsol": {"rho_lambda_1e-16_ohm_m2": 20.2, "mean_speed_1e5_m_s": 3.47, "ballistic_conductance_1e15_S_m2": {"(001)": 0.377, "(110)": 0.368, "(111)": 0.371}}, "LAK": {"rho_lambda_1e-16_ohm_m2": 19.5, "mean_speed_1e5_m_s": 3.56, "ballistic_conductance_1e15_S_m2": {"(001)": 0.403, "(110)": 0.377, "(111)": 0.376}}, "HSE06": {"rho_lambda_1e-16_ohm_m2": 19.9, "mean_speed_1e5_m_s": 4.23, "ballistic_conductance_1e15_S_m2": {"(001)": 0.395, "(110)": 0.37, "(111)": 0.37}}, "r²SCAN with spin–orbit coupling": {"rho_lambda_1e-16_ohm_m2": 19.9, "mean_speed_1e5_m_s": 3.56, "ballistic_conductance_1e15_S_m2": {"(001)": 0.388, "(110)": 0.371, "(111)": 0.372}}}, "at_0_K": {"Hall_coefficient_1e-10_m3_C": {"r²SCAN": {"equal_mean_free_paths": -3.93, "equal_relaxation_times": -4.25}}, "largest_change_of_a_component_with_finer_meshes_and_sheets_in_r²SCAN": {"equal_mean_free_paths": {"1e-10_m3_C": 0.003, "percent_of_the_largest_component": 0.1}, "equal_relaxation_times": {"1e-10_m3_C": 0.004, "percent_of_the_largest_component": 0.1}}}, "copper_calculated_likewise": {"Hall_coefficient_at_295_K_1e-10_m3_C": {"with_the_phonons'_scattering": {"r²SCAN": -0.399, "PBEsol": -0.389, "RPBE": -0.477}, "equal_mean_free_paths": {"r²SCAN": -0.357, "PBEsol": -0.358, "LAK": -0.35, "HSE06": -0.375}, "equal_relaxation_times": {"r²SCAN": -0.452, "PBEsol": -0.453, "LAK": -0.444, "HSE06": -0.472}}, "transverse_magnetoresistance_at_100_T_nm_percent": {"r²SCAN": 0.027, "PBEsol": 0.027, "LAK": 0.027, "HSE06": 0.028}}, "structure_in_r²SCAN": {"conventional_cell": {"lengths_A": [4.455, 4.455, 4.455], "angles_deg": [90.0, 90.0, 90.0]}, "primitive_vectors_A": [[4.455, 0.0, 0.0], [0.0, 4.455, 0.0], [0.0, 0.0, 4.455]], "fractional_sites": [["Sc", 0.0, 0.5, 0.5], ["Sc", 0.5, 0.0, 0.5], ["Sc", 0.5, 0.5, 0.0], ["In", 0.0, 0.0, 0.0], ["N", 0.5, 0.5, 0.5]]}, "notes_on_the_results": {"doubts": ["In HSE06 the program warned of a possible lower state, with a gap or unpaired spins, though true metals can get that warning too. None was searched for."]}, "run_times": ["r²SCAN relaxation of the crystal, with a search for lower electronic states, in our DFT code (5 atoms): 70 s on 32 vCPUs (Intel Xeon).", "r²SCAN Fermi sheets at 295 K, with their orbits in a magnetic field, in our DFT code (5 atoms): 48 s on 16 vCPUs (Intel Xeon).", "r²SCAN Fermi sheets at 0 K, with their orbits in a magnetic field, in our DFT code, 2 runs (5 atoms): 8 to 21 s each on 16 vCPUs (AMD EPYC, AMD EPYC 9755).", "PBEsol Fermi sheets at 295 K, with their orbits in a magnetic field, in our DFT code (5 atoms): 9 s on 16 vCPUs (AMD EPYC).", "LAK Fermi sheets at 295 K, with their orbits in a magnetic field, in our DFT code (5 atoms): 16 s on 16 vCPUs (AMD EPYC).", "HSE06 Fermi sheets at 295 K, with their orbits in a magnetic field, in our DFT code (5 atoms): 29 s on 16 vCPUs (AMD EPYC).", "r²SCAN with spin–orbit coupling Fermi sheets at 295 K, with their orbits in a magnetic field, in our DFT code (5 atoms): 46 s on 16 vCPUs (Intel Xeon).", "r²SCAN phonons and their Hall coefficient, in our DFT code (5 atoms): 191 s on 32 vCPUs (AMD EPYC)."]}